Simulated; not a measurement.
{"formula": "GeAt2", "space_group": "R-3m", "property": "electric field gradients and quadrupole couplings", "method": {"name": "r²SCAN+rVV10", "program": "dft", "known_error": "In our tests on 74 crystals, 83 quadrupole couplings of various elements lay typically 10% from the measured ones, and within 25% four times in five, though small ones can be far off."}, "notes": ["The gradients are for atoms at rest. Vzz is the tensor's principal value of largest size. A coupling is the size of eQVzz/h, for the isotope's tabulated quadrupole moment Q (Stone, IAEA, INDC(NDS)-0833, 2021).", "Spin–orbit coupling is left out, which can move the gradients at and beside At. In our tests it moved some heavy elements' by next to nothing, and Bi's in Bi₂Se₃ by over half.", "We haven't compared a gradient at At with measurement, so the known error doesn't cover it.", "The remaining notes are on the crystal's structure and ground state.", "Nearly all the compounds of At from which the hull is built are copies of like elements' compounds, so a missing competing phase is likelier than usual.", "Spin–orbit coupling, left out unless a result names it, is strong in At. In our r²SCAN tests it raised four astatides' formation energies by 0.2 eV per At atom, lowered KAtF₄'s by as much, and narrowed the astatides' gaps by up to 0.9 eV.", "The gap in r²SCAN+rVV10 is typically 20 to 30% too narrow, by our tests.", "With spin–orbit coupling a gap in r²SCAN+rVV10 is usually too narrow, so it needn't be nearer the real one than the gap without."], "structure": {"cell": {"a": 4.309, "c": 21.278}, "sites": [["Ge", "3a", 0, 0, 0], ["At", "6c", 0, 0, 0.2479]], "relaxed_in": "r²SCAN+rVV10", "starting_structure": "a guess, made by putting other elements into another crystal's structure, with its cell estimated from like compounds, by learned potentials and a fit to DFT's volumes"}, "values": {"sites": {"Ge": {"Vzz_1e21_V_per_m2": 0.109, "asymmetry": 0.0, "Vzz_axis": "along c", "isotope": "73Ge", "quadrupole_coupling_size_MHz": 0.515, "highest_NQR_line_MHz": 0.086}, "At": {"Vzz_1e21_V_per_m2": 8.11, "asymmetry": 0.0}}}, "ground_state": {"method": "r²SCAN+rVV10", "program": "dft", "energy_above_hull_meV_per_atom": 0, "magnetic_order": "none"}, "notes_on_the_results": {"notes": ["By Löwdin's projections, Ge's p orbital along the axis of Vzz holds 0.66 electrons, and the two across it 0.66 each on average. These counts move charge from anions to cations, so they compare only between sites with like neighbours, and to about 0.03 electron. In our tests an imbalance of under 0.2 electron followed the gradient poorly."]}, "run_times": {"this_property": ["r²SCAN+rVV10 single point with electric field gradients (3 atoms, 392 k-points): 12 s on 4 vCPUs (Intel Xeon).", "r²SCAN+rVV10 single point (3 atoms, 392 k-points): 15 s on 4 vCPUs (Intel Xeon).", "Together these used 1.8 vCPU-minutes."]}}